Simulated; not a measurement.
{"title": "A matched pair for the selective deposition of Ru: Ru(EtCp)₂, with aniline as the inhibitor, on Ru(0001) and on hydroxylated SiC", "precursor": "Ru(EtCp)₂ [bis(ethylcyclopentadienyl)ruthenium]", "inhibitor": "aniline", "co-reactant": "H₂ [hydrogen]", "series": ["Selective deposition: Ru(EtCp)₂ [bis(ethylcyclopentadienyl)ruthenium], after aniline, on two surfaces. The first is bare Ru(0001), and the second is each member in turn"], "method": "Plane-wave PAW DFT, on periodic slabs. Learned potentials quenched any glass and proposed the poses and paths, and r²SCAN+rVV10 refined the lowest, so it gives the structures, bond lengths and charges. The other functionals' energies are single points on those structures, with hybrids only where the slab has a gap. A lower pose or path may exist, and only a few sorts of first reaction were searched. On a layer those were up to three sorts at what is left of the surface, and one attack on the inhibitor.", "known_errors": "Such calculations failed our test of whether they predict a measured selectivity. A kinetic rule, which we fixed beforehand, turned their energies into a call of growth on one surface, on the other, or with no selectivity. It was right for 22 of 50 published cases (44%), where always saying “no selectivity” is right for 25. Of the 25 selective cases it got 6 and had 3 backwards, and it called 9 of the other 25 selective. Where all the functionals agreed it was right for 19 of 38. On 24 further cases it got 11, as does that same guess. This tests the slabs, the energies and that rule together, and says nothing of any one energy's accuracy. The simpler comparisons of rates that are given here weren't tested themselves, and neither they nor the methods' agreement should be read as a forecast of whether or where a film grows. Each surface is one small, ideal patch, which is taken to stay as it is. A rate is that of the most reactive site that was found, however scarce, so a face with few such sites can seem as reactive as one with many. Steps, grain boundaries, dirt, later reactions, the precursor's decomposition in the gas and the growth of nuclei are left out, so a ratio of first steps' rates isn't a film's selectivity. This method's transition states missed our check against measurements: r²SCAN+rVV10 put 18 of 19, mostly of small molecules on silicon and metals, lower against the gas than experiments do, and was off by 0.38 eV on average (76% of their mean size, or 3.7 decades in a rate at 250 °C), and rev-vdW-DF2 by 0.30 eV (59%). A second check judged r²SCAN+rVV10's mean errors by pass marks that we fixed beforehand. Its measurements are mostly of small molecules, and its desorptions mostly of weakly bound ones, near 200 K. The 55 free-energy barriers to desorption from metals were 22% off, mostly too high, which passes, but is no better than guessing one value for all (rev-vdW-DF2 was 30% off, mostly too low, and misses). Without Au and Ag r²SCAN+rVV10's error is 32%, which would miss. The 31 on bare oxides and graphite were 18% off, which passes (rev-vdW-DF2 was 29% off, and misses). The 20 prefactors of desorption were 1.5 decades off, mostly too high, which only just passes, but is no better than guessing one value for all. The 16 free-energy barriers to a first reaction on metals were 26% off, mostly too low, which misses (rev-vdW-DF2 was 26% off, mostly too low, and misses). The 14 free-energy barriers to a layer's decomposition on metals were 51% off, mostly too high, which misses, and is no better than guessing one value for all (rev-vdW-DF2 was 50% off, and misses). The worst was four times too high, in a perfect layer that left its fragments no free site, and 3 more layers gave no value. The 10 chances that a precursor reacts at a collision were 4.2 decades off, too high in 8, which misses, and is no better than guessing one value for all (rev-vdW-DF2 was 4.0 decades off, too high in 8, and misses). About half of those references are our estimates from the dose that saturates a face, whereas the calculation is for its best site. The 12 chances that H₂ or CH₄ reacts at a collision with a metal were 1.6 decades off, too high in 12, which passes (rev-vdW-DF2 was 1.0 decades off, too high in 10, and passes). The 43 full layers' densities were 27% off, which misses. On metals the outcome was right for 42 of 43 molecules that react on heating, and 18 of 27 that leave whole, which misses. Another 5 of its slowest cases hadn't ended. No rate was checked for a precursor of Mo, Ru or Hf, on a native oxide, or for any precursor on a layer.", "definitions": "Energies are electronic ones, in eV, with no zero-point term. A binding energy, a top and a reaction energy count from the surface and the molecule apart, and are negative where they lie lower. A reaction's top is its highest saddle, or what stands in for one, and its products may lie higher still. Its barrier is that top above the whole molecule's bound state, as it's given. No barrier was searched between that state and the gas or a path's start, so the desorption barrier is taken as the binding's size. A reaction's values are those of the site where its path was followed, and its product may lie lower at another. A table of the fastest reaction's rates takes each method's own fastest at each temperature. But on a layer each reaction's way in from the gas was followed too, and gives the top where it's the harder step. A layer's loss counts from the intact layer, with any co-reactant apart. It's that of one of the better-held molecules, so a weaker one may go sooner, and the last ones later. A method that has no value for it is given r²SCAN+rVV10's in the fates. Those and the uptakes are a freshly dosed layer's, before any co-reactant. A star marks what is bound to the surface, and ·H a molecule or ligand that has taken up a hydrogen.", "rates": {"about": "Rates are by transition-state theory, from each named method's energies on r²SCAN+rVV10's structures, with a value for each temperature. The spread is the range of the methods' logarithms. rev-vdW-DF2 and optB88-vdW are close kin, so their agreement shows little. Gases are ideal, with their translation, rigid rotation, symmetry number and spin. Calculated vibrations are r²SCAN+rVV10's harmonic ones, of the whole molecule and of the surface's light atoms that it engages. A small imaginary one counts as real, and any under 50 cm⁻¹ is raised to that. Estimated vibrations come from a rule of ours, which turns a gas's rigid motions into soft vibrations and is fitted to calculated ones, so their prefactors are only typical ones. On 919 calculated states, most of them outside that fit, it misses the free energy's thermal part by 12% on average (about 13-fold in a rate at 280 °C), and by far more with bulky ligands, so it's shifted to match a like calculated state where there is one. For a bulky precursor that is bonded or reacting on an insulator's layer, that shift instead comes from fits of ours to how tightly its structure is held, made on about 4,000 calculated states. With each face left out in turn, they miss those states' thermal part by 5% on average (about threefold in a rate at 250 °C). They're less sure in the most crowded states, and at a top that is no saddle. On a conductor's layer the same fits are used, and are less sure, since they were made on insulators. They're corrected there by half of their mean miss on the clean face, for that precursor or else for others. Every site is taken to cover 0.2 nm², to match the calculated one, to ignore its neighbours and to trap each molecule that strikes it while it's empty. Desorption follows from that by detailed balance. “At once” marks a constant over kT/h, about 10¹³ s⁻¹, where this theory fails and no spread is given. A reaction's rate is how fast an unreacted site is converted for good, if that were its only reaction. A product can fall back until its by-product leaves, or until a further step uses it up, which is assumed to take a second. Only the time that a site spends unreacted is counted, so a rate can exceed that step's. A layer's group that leaves as a molecule counts as lost only once it's in the gas. An H atom that splits off an arriving molecule on a metal is assumed not to return. The rate includes the wait for a molecule, so it can't exceed the collisions, and methods that all reach that limit may still differ on the barrier. Tunnelling, other conformers and a weakly bound molecule's free gliding are left out, so the spread isn't the whole error. These are single steps on an ideal face, and not rates of growth.", "celsius": [150, 250, 350], "pressures_Pa": {"precursor": 10, "inhibitor": 100, "co-reactant": 100}}, "surfaces": {"Ru(0001)": {"is": "bare Ru(0001)", "work_function_eV": {"r²SCAN+rVV10": 5.15}}, "hydroxylated SiC": {"is": "4H-SiC(0001), with one OH on each top Si atom", "note": "The full, ordered layer is an idealised ending. It ends on a hexagonally stacked bilayer, which is one of this polytype's two sorts of terrace.", "slab's_band_edges_from_the_vacuum_eV": {"r²SCAN+rVV10": {"highest_filled": -5.78, "lowest_empty": -3.0}, "HSE06-D3(BJ)": {"highest_filled": -6.28, "lowest_empty": -2.91}}}}, "precursor_on_the_clean_surfaces": {"Ru(0001)": {"cell": "1.01 nm², 64 atoms before the gas, 3×3 k-points and 510 eV", "doubts": ["Some of these results are doubtful; see the notes after them."], "whole_molecule": {"held_by": "3 bonds between its Ru and the face's Ru and 5 bonds between its C and the face's Ru", "shortest_distances_Å": {"its Ru to the face's Ru": 2.56, "its C to the face's Ru": 2.14}, "its_most_stretched_bond": "Ru–C, by 114%", "bader_charge_of_the_bound_molecule_e": -0.38, "binding_energy_eV": {"r²SCAN+rVV10": -3.15, "rev-vdW-DF2": -2.7, "optB88-vdW": -2.62, "spread": "0.53 eV (17%)"}, "vibrations": "calculated", "desorption": {"log10_prefactor_per_second_at_250_C": 18.1, "log10_rate_constant_per_second": {"r²SCAN+rVV10": [-20.3, -13.0, -8.0], "rev-vdW-DF2": [-15.0, -8.6, -4.3], "optB88-vdW": [-14.0, -7.9, -3.7], "spread": [6.3, 5.1, 4.3]}}}, "fastest_reaction_by_r²SCAN+rVV10_at_250_C": {"equation": "Ru(EtCp)₂ → C₁₄H₁₇Ru* + H*, by C–H scission", "doubts": ["Its top is the highest structure on the lowest way through all that DFT's search calculated, and may be no true saddle.", "Some of these results are doubtful; see the notes after them."], "sort": "scission of one of its C–H bonds", "lengths_at_its_top_Å": {"C–H, parting": 1.44}, "bader_charge_of_the_gas's_atoms_at_its_end_e": -0.59, "barrier_eV": {"r²SCAN+rVV10": 0.21, "rev-vdW-DF2": 0.18, "optB88-vdW": 0.22, "spread": "0.04 eV (19%)"}, "reaction_energy_eV": {"r²SCAN+rVV10": -3.94, "rev-vdW-DF2": -3.44, "optB88-vdW": -3.31, "spread": "0.63 eV (16%)"}, "vibrations": "calculated", "log10_prefactor_per_second_at_250_C": 13.0, "notes_on_the_results": {"doubts": ["An approximate top stands in for its transition state, so its rate is rough.", "On its path the molecule comes near its periodic image, so the values include that contact."]}}, "log10_rate_of_the_fastest_reaction_per_site_per_second": {"r²SCAN+rVV10": [4.2, 4.1, 4.1], "rev-vdW-DF2": [4.2, 4.1, 4.1], "optB88-vdW": [4.2, 4.1, 4.1], "spread": [0.0, 0.0, 0.0]}, "other_reactions": [{"equation": "Ru(EtCp)₂ → Ru(EtCp)* + EtCp*", "no_result": "DFT followed it, but its top, its product or its rate was unsound, so its values are left out. As calculated it wasn't clearly faster than those that are given, though it might be."}], "notes_on_the_results": {"doubts": ["The bound molecule comes within 2.3 Å of its periodic image, so its energy includes that contact.", "The bound molecule has a bond far longer than in the gas (Ru–C, by 114%), so it's only loosely called whole. Its binding, and the barriers that count from it, are those of a molecule that has already opened or partly come apart."]}}, "hydroxylated SiC": {"cell": "0.98 nm², 132 atoms before the gas, 1×1 k-points and 540 eV", "whole_molecule": {"held_by": "no bond or hydrogen bond, going by distances", "shortest_distances_Å": {"its H to the face's O": 2.32}, "bader_charge_of_the_bound_molecule_e": 0.02, "binding_energy_eV": {"r²SCAN+rVV10": -0.79, "rev-vdW-DF2": -0.7, "optB88-vdW": -1.03, "HSE06-D3(BJ)": -0.84, "ωB97M-V": -0.89, "spread": "0.33 eV (42%)"}, "vibrations": "calculated", "desorption": {"log10_prefactor_per_second_at_250_C": 17.5, "log10_rate_constant_per_second": {"r²SCAN+rVV10": [9.4, 10.9, 12.0], "rev-vdW-DF2": [10.5, 11.8, 12.7], "optB88-vdW": [6.6, 8.7, 10.1], "HSE06-D3(BJ)": [8.8, 10.5, 11.6], "ωB97M-V": [8.2, 10.0, 11.2], "spread": [3.9, 3.1, 2.6]}}}, "fastest_reaction_by_r²SCAN+rVV10_at_250_C": {"equation": "O–H* + Ru(EtCp)₂ → O–Ru(EtCp)* + EtCpH", "doubts": ["Some of these results are doubtful; see the notes after them."], "sort": "exchange of its EtCp with the face's O–H", "lengths_at_its_top_Å": {"O–H, parting": 2.34, "H–C, forming": 1.09, "Ru–O, forming": 2.43}, "barrier_eV": {"r²SCAN+rVV10": 2.78, "rev-vdW-DF2": 2.76, "optB88-vdW": 2.66, "HSE06-D3(BJ)": 3.01, "ωB97M-V": 2.98, "spread": "0.35 eV (13%)"}, "reaction_energy_with_the_by_product_in_the_gas_eV": {"r²SCAN+rVV10": 1.5, "rev-vdW-DF2": 1.56, "optB88-vdW": 1.28, "HSE06-D3(BJ)": 1.53, "ωB97M-V": 1.46, "spread": "0.28 eV (19%)"}, "desorption_barrier_of_the_by_product_eV": "The products lie under 0.1 eV higher apart than where the path ended, which may be a strained state.", "vibrations": "calculated", "log10_prefactor_per_second_at_250_C": 11.5, "notes_on_the_results": {"doubts": ["A stretch of its way has no located saddle, and a higher one may lie there.", "One of its bonds parts where no saddle was located, so its saddle is that of another stage.", "On its path the molecule comes near its periodic image, so the values include that contact."]}}, "log10_rate_of_the_fastest_reaction_per_site_per_second": {"r²SCAN+rVV10": [-26.9, -22.1, -18.9], "rev-vdW-DF2": [-27.8, -22.9, -19.6], "optB88-vdW": [-22.7, -18.7, -16.1], "HSE06-D3(BJ)": [-29.1, -24.0, -20.5], "ωB97M-V": [-28.1, -23.2, -19.8], "spread": [6.4, 5.3, 4.4]}}}, "inhibitor_on_the_clean_surfaces": {"Ru(0001)": {"cell": "1.01 nm², 64 atoms before the gas, 3×3 k-points and 510 eV", "whole_molecule": {"held_by": "3 bonds between its C and the face's Ru and 1 bond between its N and the face's Ru", "shortest_distances_Å": {"its C to the face's Ru": 2.15, "its N to the face's Ru": 2.21}, "its_most_stretched_bond": "C–C, by 4%", "bader_charge_of_the_bound_molecule_e": -0.29, "binding_energy_eV": {"r²SCAN+rVV10": -3.48, "rev-vdW-DF2": -3.03, "optB88-vdW": -2.75, "spread": "0.73 eV (21%)"}, "vibrations": "calculated", "desorption": {"log10_prefactor_per_second_at_250_C": 19.0, "log10_rate_constant_per_second": {"r²SCAN+rVV10": [-22.2, -14.3, -8.9], "rev-vdW-DF2": [-16.8, -10.0, -5.3], "optB88-vdW": [-13.5, -7.2, -3.0], "spread": [8.7, 7.1, 5.9]}}}, "fastest_reaction_by_r²SCAN+rVV10_at_250_C": {"equation": "aniline → NHPh* + H*, by N–H scission", "doubts": ["Some of these results are doubtful; see the notes after them."], "sort": "scission of its N–H bond", "lengths_at_its_top_Å": {"N–H, parting": 1.45}, "bader_charge_of_the_gas's_atoms_at_its_end_e": -1.01, "barrier_eV": {"r²SCAN+rVV10": 0.95, "rev-vdW-DF2": 0.91, "optB88-vdW": 0.94, "spread": "0.04 eV (4%)"}, "top_eV": {"r²SCAN+rVV10": -2.53, "rev-vdW-DF2": -2.12, "optB88-vdW": -1.8, "spread": "0.73 eV (29%)"}, "reaction_energy_eV": {"r²SCAN+rVV10": -3.47, "rev-vdW-DF2": -3.03, "optB88-vdW": -2.73, "spread": "0.74 eV (21%)"}, "vibrations": "calculated and estimated", "log10_prefactor_per_second_at_250_C": 13.3, "notes_on_the_results": {"doubts": ["By r²SCAN+rVV10 at 250 °C its H could return within a second, so its rate holds only if that H is carried off.", "Its reaction energy is that of a lower form of the product, to which no way was calculated."]}}, "log10_rate_of_the_fastest_reaction_per_site_per_second": {"r²SCAN+rVV10": [4.1, 5.3, 5.3], "rev-vdW-DF2": [4.6, 5.3, 5.3], "optB88-vdW": [4.2, 5.3, 5.3], "spread": [0.5, 0.0, 0.0]}, "other_reactions": [{"equation": "aniline → C₆H₆N* + H*, by C–H scission", "r²SCAN+rVV10": {"top_eV": -2.55, "reaction_energy_eV": -3.14}}]}, "hydroxylated SiC": {"cell": "0.98 nm², 132 atoms before the gas, 1×1 k-points and 540 eV", "whole_molecule": {"held_by": "1 hydrogen bond between its N and the face's H", "shortest_distances_Å": {"its N to the face's H": 1.82}, "bader_charge_of_the_bound_molecule_e": 0.08, "binding_energy_eV": {"r²SCAN+rVV10": -0.64, "rev-vdW-DF2": -0.55, "optB88-vdW": -0.74, "HSE06-D3(BJ)": -0.64, "ωB97M-V": -0.67, "spread": "0.19 eV (30%)"}, "vibrations": "calculated", "desorption": {"log10_prefactor_per_second_at_250_C": 17.0, "log10_rate_constant_per_second": {"r²SCAN+rVV10": [10.6, 11.9, 12.7], "rev-vdW-DF2": [11.6, 12.6, "at once"], "optB88-vdW": [9.4, 10.9, 11.8], "HSE06-D3(BJ)": [10.6, 11.9, 12.7], "ωB97M-V": [10.2, 11.5, 12.4], "spread": [2.2, 1.7, null]}}}, "fastest_reaction_by_r²SCAN+rVV10_at_250_C": {"equation": "OH* + aniline → NHPh* + H₂O", "doubts": ["Some of these results are doubtful; see the notes after them."], "sort": "condensation of its N–H with the face's O–H group", "lengths_at_its_top_Å": {"N–H, parting": 1.39, "Si–O, parting": 2.8, "H–O, forming": 1.07, "Si–N, forming": 1.83}, "barrier_eV": {"r²SCAN+rVV10": 3.31, "rev-vdW-DF2": 3.19, "optB88-vdW": 3.37, "HSE06-D3(BJ)": 3.2, "ωB97M-V": 3.4, "spread": "0.21 eV (6%)"}, "top_eV": {"r²SCAN+rVV10": 2.68, "rev-vdW-DF2": 2.64, "optB88-vdW": 2.63, "HSE06-D3(BJ)": 2.56, "ωB97M-V": 2.73, "spread": "0.17 eV (6%)"}, "reaction_energy_with_the_by_product_in_the_gas_eV": {"r²SCAN+rVV10": 1.3, "rev-vdW-DF2": 1.27, "optB88-vdW": 1.18, "HSE06-D3(BJ)": 1.12, "ωB97M-V": 1.17, "spread": "0.18 eV (14%)"}, "the_same_with_the_product_settled_to_a_lower_form_which_the_rates_do_not_use_eV": {"r²SCAN+rVV10": 1.18, "rev-vdW-DF2": 1.17, "optB88-vdW": 1.08, "HSE06-D3(BJ)": 1.02, "ωB97M-V": 1.05, "spread": "0.16 eV (14%)"}, "desorption_barrier_of_the_by_product_eV": {"r²SCAN+rVV10": 0.6, "rev-vdW-DF2": 0.54, "optB88-vdW": 0.57, "HSE06-D3(BJ)": 0.54, "ωB97M-V": 0.51, "spread": "0.09 eV (15%)"}, "vibrations": "calculated and estimated", "log10_prefactor_per_second_at_250_C": 12.7, "notes_on_the_results": {"doubts": ["A stretch of its way has no located saddle, and a higher one may lie there.", "Its top has no imaginary vibration among the atoms that were moved, so it's very flat, or needs more of the face to move."]}}, "log10_rate_of_the_fastest_reaction_per_site_per_second": {"r²SCAN+rVV10": [-32.7, -26.3, -21.9], "rev-vdW-DF2": [-32.2, -25.9, -21.6], "optB88-vdW": [-32.1, -25.8, -21.5], "HSE06-D3(BJ)": [-31.3, -25.2, -21.0], "ωB97M-V": [-33.3, -26.8, -22.4], "spread": [2.0, 1.6, 1.4]}}}, "inhibitor_layers": {"Ru(0001)": {"form": "a layer of C₆H₆N from aniline, held by N–Ru and C–Ru bonds (aniline → C₆H₆N* + ½ H₂)", "molecules_in_the_cell": 3, "molecules_per_nm2": 1.9, "height_Å": 2.6, "bonds_to_the_face": {"N–Ru": {"for_each_molecule": 1.0, "mean_Å": 2.14}, "C–Ru": {"for_each_molecule": 4.7, "mean_Å": 2.28}}, "share_of_the_face_hidden_from_above": 0.74, "widest_opening_from_above_Å": 3.6, "widest_opening_with_one_missing_Å": 6.8, "energy_of_adding_the_first_eV": {"r²SCAN+rVV10": -2.85, "rev-vdW-DF2": -2.47, "optB88-vdW": -2.26, "spread": "0.59 eV (21%)"}, "loss_by_H₂": {"equation": "C₆H₆N* + H₂ → aniline + H*", "doubts": ["Some of these results are doubtful; see the notes after them."], "top_eV": {"rev-vdW-DF2": -0.07, "optB88-vdW": 0.04}, "note": "In r²SCAN+rVV10 its top is crossed far faster than this, and the rate is set by the escape of what leaves.", "reaction_energy_with_the_by_product_adsorbed_eV": {"rev-vdW-DF2": -0.86, "optB88-vdW": -0.77}, "reaction_energy_with_the_by_product_in_the_gas_eV": {"r²SCAN+rVV10": 1.84, "rev-vdW-DF2": 1.58, "optB88-vdW": 1.45, "spread": "0.39 eV (21%)"}, "vibrations": "calculated", "log10_rate_per_molecule_per_second": {"r²SCAN+rVV10": [-14.5, -9.3, -6.3], "rev-vdW-DF2": [-10.7, -6.8, -4.2], "optB88-vdW": [-9.2, -5.6, -3.2], "spread": [5.3, 3.7, 3.1]}, "notes_on_the_results": {"doubts": ["The layer is crowded, in that its weakest molecule gains 0.5 eV less than a lone one in r²SCAN+rVV10. Any one molecule's loss can relieve that, so a fast loss may only thin the layer."]}}}, "hydroxylated SiC": {"no_layer": "No layer was built, since by r²SCAN+rVV10 the whole molecule leaves within a second even at 100 °C, and no reaction that was found would leave a lasting product within an hour at 1 kPa and up to 400 °C."}}, "precursor_on_a_full_layer": {"Ru(0001)": {"cell": "1.57 nm², with 139 atoms in the slab and its layer, 2×2 k-points and a cutoff of 510 eV", "not_searched": ["No further reaction was searched, since in the learned potential the precursor reacts freely with the face itself."], "whole_molecule": {"held_by": "no bond or hydrogen bond, going by distances", "shortest_distances_Å": {"its H to the face's Ru": 2.76}, "height_of_its_Ru_above_the_undisturbed_layer's_highest_heavy_atom_Å": 3.2, "bader_charge_of_the_bound_molecule_e": -0.05, "binding_energy_eV": {"r²SCAN+rVV10": -1.04, "rev-vdW-DF2": -0.87, "optB88-vdW": -1.16, "spread": "0.29 eV (28%)"}, "vibrations": "estimated", "desorption": {"log10_prefactor_per_second_at_250_C": 18.2, "log10_rate_constant_per_second": {"r²SCAN+rVV10": [7.2, 9.3, 10.8], "rev-vdW-DF2": [9.2, 11.0, 12.1], "optB88-vdW": [5.8, 8.2, 9.8], "spread": [3.4, 2.8, 2.3]}}}, "fastest_reaction_by_r²SCAN+rVV10_at_250_C": {"equation": "Ru(EtCp)₂ → C₁₄H₁₇Ru* + H*, by C–H scission", "doubts": ["Some of these results are doubtful; see the notes after them."], "sort": "scission of one of its C–H bonds", "lengths_at_its_top_Å": {"C–H, parting": 1.45}, "barrier_eV": {"r²SCAN+rVV10": 0.27, "rev-vdW-DF2": 0.42, "optB88-vdW": 0.59, "spread": "0.32 eV (119%)"}, "top_eV": {"r²SCAN+rVV10": -0.77, "rev-vdW-DF2": -0.44, "optB88-vdW": -0.57, "spread": "0.33 eV (43%)"}, "reaction_energy_eV": {"r²SCAN+rVV10": -1.58, "rev-vdW-DF2": -1.19, "optB88-vdW": -1.29, "spread": "0.39 eV (25%)"}, "vibrations": "estimated", "log10_prefactor_per_second_at_250_C": 12.8, "notes_on_the_results": {"doubts": ["By r²SCAN+rVV10 at 250 °C its H could return within a second, so its rate holds only if that H is carried off."]}}, "log10_rate_of_the_fastest_reaction_per_site_per_second": {"r²SCAN+rVV10": [4.2, 4.1, 4.1], "rev-vdW-DF2": [4.1, 3.7, 3.0], "optB88-vdW": [4.2, 4.1, 3.8], "spread": [0.1, 0.4, 1.1]}}}, "precursor_on_a_layer_with_one_molecule_missing": {"Ru(0001)": {"cell": "1.57 nm², with 126 atoms in the slab and its layer, 2×2 k-points and a cutoff of 510 eV", "not_searched": ["No further reaction was searched, since in the learned potential the precursor reacts freely with the face itself."], "whole_molecule": {"held_by": "bonding of its Ru to the face's Ru and bonding of its C to the face's Ru", "shortest_distances_Å": {"its C to the face's Ru": 2.17, "its Ru to the face's Ru": 2.52}, "height_of_its_Ru_above_the_undisturbed_layer's_highest_heavy_atom_Å": 0.0, "bader_charge_of_the_bound_molecule_e": -0.59, "binding_energy_eV": {"r²SCAN+rVV10": -1.99, "rev-vdW-DF2": -1.62, "optB88-vdW": -1.64, "spread": "0.37 eV (19%)"}, "vibrations": "estimated", "desorption": {"log10_prefactor_per_second_at_250_C": 19.0, "log10_rate_constant_per_second": {"r²SCAN+rVV10": [-4.4, 0.1, 3.1], "rev-vdW-DF2": [0.0, 3.7, 6.1], "optB88-vdW": [-0.2, 3.5, 6.0], "spread": [4.4, 3.6, 3.0]}}}, "fastest_reaction_by_r²SCAN+rVV10_at_250_C": {"equation": "Ru(EtCp)₂ → C₁₄H₁₇Ru* + H*, by C–H scission", "sort": "scission of one of its C–H bonds", "lengths_at_its_top_Å": {"C–H, parting": 1.45}, "barrier_eV": {"r²SCAN+rVV10": 0.37, "rev-vdW-DF2": 0.4, "optB88-vdW": 0.53, "spread": "0.16 eV (43%)"}, "top_eV": {"r²SCAN+rVV10": -1.63, "rev-vdW-DF2": -1.22, "optB88-vdW": -1.11, "spread": "0.52 eV (32%)"}, "reaction_energy_eV": {"r²SCAN+rVV10": -2.4, "rev-vdW-DF2": -1.94, "optB88-vdW": -1.83, "spread": "0.57 eV (24%)"}, "vibrations": "estimated", "log10_prefactor_per_second_at_250_C": 12.6}, "log10_rate_of_the_fastest_reaction_per_site_per_second": {"r²SCAN+rVV10": [4.2, 4.1, 4.1], "rev-vdW-DF2": [4.2, 4.1, 4.1], "optB88-vdW": [4.2, 4.1, 4.1], "spread": [0.0, 0.0, 0.0]}}}, "comparison": {"about": "These are calculated steps on ideal slabs, and no forecast of whether or where a film grows, even where the methods agree. A rule that we built on such steps called 22 of 50 published cases of selective deposition rightly (44%), where always saying “no selectivity” gets 25. What follows comes from the same states as the rates above. The precursor's uptake is how often an empty site gains it for at least a second. Where the bound molecule stays that long, every collision is assumed to count, less any that a calculated saddle before that state turns back. Otherwise it's the collisions times the chance of its likeliest reaction that leaves its central atom there. It has a range where a product can fall back or carry that atom off, or where the whole molecule, if it ignored its neighbours, would fill most sites but leaves within a second, as the further step that uses that state up takes a second or no time. Where r²SCAN+rVV10 has a by-product leave within that second, its calculated exit is the further step, and gives no range. By our own criterion the inhibitor stays where a lone molecule takes the layer's form within 100 s at 100 Pa, and then can't return to the gas within a second. A form that loses an H to a metal, or an acidic one to a bare metallic nitride's N or a metal's adsorbed O (whose hop to the metal is assumed), stays instead unless it's over 0.2 eV uphill in free energy, with that H adsorbed or gone as H₂ at 0.1 Pa, and always where we lack the H's energy. The layer is then taken to be complete, unless heat removes one of its molecules, or takes one over the top of a scission on a metal (other than a β hydrogen's), within a second, which may only thin it, and the precursor then has no rate. Nor has it where a form that wouldn't last crosses such a top, or loses one of two fragments other than H, sooner than it returns to the gas. Otherwise, where no form stays the surface is taken to be clean, though a few molecules may still break there, and where only another form does, whose layer wasn't calculated, the precursor has no rate. A layer is full by our own cut-off on what a further molecule gains, and a missing molecule's site is as it was before the inhibitor came. Further bonds, cross-links and reactions of a molecule's leftover ligands are left out, and only a few sorts of loss were searched. A form that has given off a by-product is assumed not to return, though on a hydroxylated oxide it might, by taking a neighbouring OH's proton.", "the_inhibitor's_fate": {"Ru(0001)": {"note": "These leave out its decomposition, which has no calculated rate.", "r²SCAN+rVV10": ["stays unless it decomposes", "stays unless it decomposes", "stays unless it decomposes"], "rev-vdW-DF2": ["stays unless it decomposes", "stays unless it decomposes", "stays unless it decomposes"], "optB88-vdW": ["stays unless it decomposes", "stays unless it decomposes", "stays unless it decomposes"]}, "hydroxylated SiC": {"r²SCAN+rVV10": ["reacts too slowly to stay", "reacts too slowly to stay", "reacts too slowly to stay"], "rev-vdW-DF2": ["reacts too slowly to stay", "reacts too slowly to stay", "reacts too slowly to stay"], "optB88-vdW": ["reacts too slowly to stay", "reacts too slowly to stay", "reacts too slowly to stay"], "HSE06-D3(BJ)": ["reacts too slowly to stay", "reacts too slowly to stay", "reacts too slowly to stay"], "ωB97M-V": ["reacts too slowly to stay", "reacts too slowly to stay", "reacts too slowly to stay"]}}, "log10_of_the_precursor's_uptake_on_Ru(0001)_over_that_on_hydroxylated SiC": {"without the inhibitor": {"r²SCAN+rVV10": [31.0, 26.3, 23.0], "rev-vdW-DF2": [32.0, 27.0, 23.7], "optB88-vdW": [26.8, 22.9, 20.2], "spread": [5.2, 4.1, 3.5]}}, "at_250_C": {"the inhibitor": "By r²SCAN+rVV10, on Ru(0001) the inhibitor stays unless it decomposes, and on hydroxylated SiC it reacts too slowly to stay. On Ru(0001) one more molecule would still lower the free energy, by about 0.2 eV, so a real layer may be denser, and may block better. On Ru(0001) no rate is given for the layer's loss by heat. The film's own surface is like Ru(0001), so in this model further doses of the inhibitor would fare on the film as they do there.", "without the inhibitor": "By r²SCAN+rVV10, on Ru(0001) the precursor binds by 3.2 eV and stays, and is assumed to be taken up at every collision, which is an upper limit, as any barrier on its way in is left out. On Ru(0001) its bound state already has a bond far longer than in the gas, and so is partly reacted. On hydroxylated SiC the precursor is taken up by reacting (O–H* + Ru(EtCp)₂ → O–Ru(EtCp)* + EtCpH), at under 10^-10 s⁻¹. On hydroxylated SiC part of that reaction's way has no calculated top, so the rate may be too high. Its calculated uptake is at least tenfold faster on Ru(0001) by all 3 methods."}}, "run_times": {"about": "Measured hours of all the calculations that this pair draws on, most of which other records share. A card is a GPU.", "programs": ["dft", "dft", "PET-MAD-S 1.6.0", "simple-dftd3 1.7"], "r²SCAN+rVV10": {"core_hours": 1549.91, "card_hours": 0.26}, "rev-vdW-DF2": {"core_hours": 142.28}, "optB88-vdW": {"core_hours": 146.65}, "HSE06-D3(BJ)": {"core_hours": 13.43}, "ωB97M-V": {"core_hours": 38.1, "card_hours": 0.01}, "searches, and other runs": {"core_hours": 465.84, "card_hours": 0.24}}}